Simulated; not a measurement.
{"formula": "HgBeTe2", "space_group": "Cm", "property": "refractive index and optical absorption", "method": {"name": "r²SCAN+rVV10 by independent particles, moved to HSE06's gap, without excitons, local fields, phonons or spin–orbit coupling", "program": "dft", "known_error": "In our tests on 54 crystals with direct gaps over 1.2 eV, it missed the refractive index measured below the gap by 3% on average, while Abbe numbers were about a quarter too high, and absorption near the edge was often only half the measured."}, "notes": ["If p, d or f levels of Hg and Te form a band edge, spin–orbit coupling mixes them, which can shrink the spread between polarisations.", "The onsets share the error of HSE06's gap. In our tests on 150 semiconductors to which it gave 1 to 4 eV, HSE06 missed the measured gap by 0.3 eV on average, and was up to about 1 eV too narrow in ionic ones.", "The remaining notes are on the crystal's structure and ground state.", "Without spin–orbit coupling, a narrow gap in r²SCAN+rVV10 of a compound of Sb, Te, Hg or Tl can be too wide as well as too narrow.", "With spin–orbit coupling a gap in r²SCAN+rVV10 is usually too narrow, so it needn't be nearer the real one than the gap without."], "caution": "Some of these results are doubtful; see the notes after them.", "values": {"refractive_index_at_long_wavelengths": 3.0, "electronic_permittivity": 9.02, "refractive_index_at_589_nm": 3.58, "refractive_index_at_589_nm_by_polarisation": {"perpendicular to the bc plane": 3.48, "along b": 3.51, "along c": 3.77}, "birefringence_at_long_wavelengths": 0.148, "birefringence_at_589_nm": 0.294, "abbe_number": null, "onset_of_direct_absorption_at_1_per_μm_eV": 1.77, "onset_above_band_gap_eV": 0.21, "onset_of_direct_absorption_at_10_per_μm_eV": 2.36, "direct_absorption_at_589_nm_per_μm": 5.3, "efficiency_of_an_ideal_solar_cell_0.5_μm_thick_by_direct_absorption_percent": 26.0}, "structure": {"cell": {"a": 14.12, "b": 4.24, "c": 7.536, "beta": 98.85}, "sites": [["Hg", "2a", 0, 0, 0], ["Hg", "2a", 0.2409, 0, 0.722], ["Be", "2a", 0.4896, 0, 0.47], ["Be", "2a", 0.7482, 0, 0.2392], ["Te", "2a", 0.2015, 0, 0.0753], ["Te", "2a", 0.4415, 0, 0.7651], ["Te", "2a", 0.6643, 0, 0.5006], ["Te", "2a", 0.9237, 0, 0.3212]], "relaxed_in": "r²SCAN+rVV10", "starting_structure": "a calculated one from the Alexandria database"}, "ground_state": {"method": "r²SCAN+rVV10", "program": "dft", "energy_above_hull_meV_per_atom": 35, "magnetic_order": "none"}, "notes_on_the_results": {"notes": ["Every transition is moved up by 0.41 eV, which makes the least direct gap 1.56 eV, as in HSE06. That is also its band gap.", "The transition across r²SCAN+rVV10's least direct gap, at Γ, is allowed: its Kane energy 2|p|²/m is 3.1 eV, as a mean over polarisations.", "Some polarisation reaches 1 per μm at 1.59 eV, and at 2.01 eV all of them do, a spread of 0.42 eV.", "Up to 9 eV, the mean ε₂, smoothed, has peaks of 11 at 3.1 eV and 12 at 5.8 eV.", "Light of 589 nm lies above the direct gap, so the index there is the real part of a complex one, which we haven't tested and which can change fast with the wavelength. The mean index rises by 0.2977 from 656 to 486 nm, for an Abbe number of 8.7, which doesn't count, since the crystal absorbs at or near those wavelengths.", "Sunlight (AM1.5G) offers 27.1 mA/cm² above the band gap of 1.56 eV, of which a film 500 nm thick on a mirror, with no reflection at its front, absorbs 22.5. With only the radiative loss of a perfect absorber with that gap, a film's efficiency would be 26.0%.", "Spin–orbit coupling, which is left out, narrows the least direct gap by 0.22 eV, and may move the onsets by as much. The absorption at 589 nm could then be much stronger."]}, "run_times": {"this_property": ["HSE06 single point with band energies (8 atoms, 80 k-points, bands at 2 k-points): 98 s on 16 vCPUs (AMD EPYC).", "r²SCAN+rVV10 single point with independent-particle optics, 2 runs (8 atoms, 80 k-points): 57 s (1 k-point for the optics, 13 empty bands) and 6.0 min (41 empty bands) on 4 vCPUs (AMD EPYC).", "Together these used 54 vCPU-minutes."]}}